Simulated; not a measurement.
{"material": "amorphous Zr₀.₉Ba₀.₁O₁.₃₈N₀.₃₅ on GaN", "family": "amorphous insulators on GaN and silicon carbide", "design": {"channel": "GaN", "host": "Zr", "guest": "Ba", "share": 0.1, "nitrogen": 0.2}, "what": "one periodic stack of amorphous Zr₀.₉Ba₀.₁O₁.₃₈N₀.₃₅ and GaN(0001), with two interfaces", "formula": "Ba4Ga120Zr36H18N136O61", "method": "Quenched from the melt with the learned potential PET-MAD, and partly relaxed in r²SCAN with the channel's inner planes held. The barriers use this stack's line-up, HSE06 edges for the channel, and dielectric-dependent PBE0 edges for the vibrating glass. The channel is two mirrored halves, whose backs are capped with hydrogen and face each other across a gap.", "check_against_measurements": {"summary": "Barriers for holes were compared with 18 photoemission values from three groups, mostly of simple oxides on GaN. A change of insulator within one group's values was 0.63 eV off, against 1.03 eV for predicting no change, but among the metal oxides alone it was hardly better than predicting no change. Barriers for electrons failed the same check (1.6 eV off, no better than no change), and oxynitrides, the interface's own dipole and the other properties are unchecked.", "properties": {"barrier for holes": {"bar": "missed, with an error in a change of 0.63 eV, where 0.5 was allowed and predicting no change gives 1.03", "least_change_taken_as_resolved": "0.65 eV"}}, "failed": {"barrier for electrons": "an error in a change of 1.63 eV, against a bar of 0.50 and 1.60 for predicting no change"}}, "known_limit": "Against 12 measured cases on GaN and SiC, ten of this method's conduction edges were within about 0.8 eV, as often high as low. MgO's was about 3 eV too low, and that of an oxide of Al and Ti 1.5 eV too high. So a change in the barrier for electrons between insulators was no better than predicting none.", "caveats": ["By our own rule, a cell is partly crystallised if its cations' strongest Bragg peak is over half a perfect crystal's. Glassy ones have 0.15 to 0.4 of it, and some lie between.", "The hybrid's gaps of these glasses can miss those of real films by about 2 eV either way. Silica's is 9.9 eV against a measured 8.9 (Afanas'ev and Stesmans, 2000), and MgO's barriers on GaN are 2.3 eV for holes and 0.1 for electrons, against a measured 1.2 and 2.8 (Supardan and colleagues, 2019)."], "against_photoemission": "This very pair wasn't compared. In the check's ZrO₂ on GaN, the insulator's conduction edge over the channel's valence edge is 0.32 eV below one group's measured value, and the barrier for holes is 0.75 eV above one group's measured value. Nitrogen moves the valence edge, and this design may miss by another amount.", "quench_ps": 13.8, "partly_crystallised": false, "strongest_bragg_peak_of_the_cations": 0.271, "barriers_ev": {"electrons": 1.276, "holes": 0.097}, "r2scan_gap_at_one_k_point_ev": 1.874, "largest_force_left_ev_angstrom": 0.121, "structure_from_learned_potential": {"lattice_angstrom": [[9.567, 5.524, 0.0], [-9.567, 5.524, 0.0], [0.0, 0.0, 46.752]], "sites_fractional": [["Ga", 0.0033, 0.5016, 0.5999], ["Ga", 0.1725, 0.8375, 0.6], ["Ga", 0.0025, 0.0021, 0.5992], ["Ga", 0.1704, 0.3353, 0.6014], ["Ga", 0.3353, 0.6696, 0.6011], ["Ga", 0.338, 0.1705, 0.5994], ["Ga", 0.5042, 0.5066, 0.5997], ["Ga", 0.6731, 0.8357, 0.5962], ["Ga", 0.5066, 0.0067, 0.5987], ["Ga", 0.6692, 0.341, 0.6007], ["Ga", 0.8384, 0.6705, 0.6016], ["Ga", 0.8366, 0.171, 0.6002], ["N", 0.1701, 0.6694, 0.5867], ["N", 0.3374, 0.0037, 0.586], ["N", 0.1698, 0.1694, 0.5867], ["N", 0.3342, 0.5029, 0.5873], ["N", 0.5023, 0.8357, 0.5867], ["N", 0.501, 0.338, 0.5863], ["N", 0.6729, 0.6688, 0.5852], ["N", 0.8386, 0.0059, 0.5856], ["N", 0.6723, 0.1742, 0.5861], ["N", 0.8389, 0.5046, 0.5867], ["N", 0.0046, 0.8364, 0.5872], ["N", 0.0045, 0.3355, 0.5868], ["Ga", 0.1671, 0.6668, 0.5447], ["Ga", 0.3336, 0.0004, 0.5443], ["Ga", 0.1673, 0.1675, 0.5447], ["Ga", 0.3332, 0.5002, 0.545], ["Ga", 0.4994, 0.8333, 0.5444], ["Ga", 0.5004, 0.3339, 0.5446], ["Ga", 0.6678, 0.666, 0.544], ["Ga", 0.8346, 0.0016, 0.5439], ["Ga", 0.6679, 0.1683, 0.5445], ["Ga", 0.8341, 0.5007, 0.5449], ["Ga", 0.0002, 0.8331, 0.5449], ["Ga", 0.0008, 0.3336, 0.5448], ["N", 0.0, 0.5, 0.5309], ["N", 0.1667, 0.8333, 0.5309], ["N", 0.0, 0.0, 0.5309], ["N", 0.1667, 0.3333, 0.5309], ["N", 0.3333, 0.6667, 0.5309], ["N", 0.3333, 0.1667, 0.5309], ["N", 0.5, 0.5, 0.5309], ["N", 0.6667, 0.8333, 0.5309], ["N", 0.5, 0.0, 0.5309], ["N", 0.6667, 0.3333, 0.5309], ["N", 0.8333, 0.6667, 0.5309], ["N", 0.8333, 0.1667, 0.5309], ["Ga", 0.0, 0.5, 0.489], ["Ga", 0.1667, 0.8333, 0.489], ["Ga", 0.0, 0.0, 0.489], ["Ga", 0.1667, 0.3333, 0.489], ["Ga", 0.3333, 0.6667, 0.489], ["Ga", 0.3333, 0.1667, 0.489], ["Ga", 0.5, 0.5, 0.489], ["Ga", 0.6667, 0.8333, 0.489], ["Ga", 0.5, 0.0, 0.489], ["Ga", 0.6667, 0.3333, 0.489], ["Ga", 0.8333, 0.6667, 0.489], ["Ga", 0.8333, 0.1667, 0.489], ["N", 0.1667, 0.6667, 0.4753], ["N", 0.3333, 1.0, 0.4753], ["N", 0.1667, 0.1667, 0.4753], ["N", 0.3333, 0.5, 0.4753], ["N", 0.5, 0.8333, 0.4753], ["N", 0.5, 0.3333, 0.4753], ["N", 0.6667, 0.6667, 0.4753], ["N", 0.8333, 1.0, 0.4753], ["N", 0.6667, 0.1667, 0.4753], ["N", 0.8333, 0.5, 0.4753], ["N", 0.0, 0.8333, 0.4753], ["N", 1.0, 0.3333, 0.4753], ["Ga", 0.1667, 0.6667, 0.4335], ["Ga", 0.3333, 1.0, 0.4335], ["Ga", 0.1667, 0.1667, 0.4335], ["Ga", 0.3333, 0.5, 0.4335], ["Ga", 0.5, 0.8333, 0.4335], ["Ga", 0.5, 0.3333, 0.4335], ["Ga", 0.6667, 0.6667, 0.4335], ["Ga", 0.8333, 1.0, 0.4335], ["Ga", 0.6667, 0.1667, 0.4335], ["Ga", 0.8333, 0.5, 0.4335], ["Ga", 0.0, 0.8333, 0.4335], ["Ga", 1.0, 0.3333, 0.4335], ["N", 0.0, 0.5, 0.4198], ["N", 0.1667, 0.8333, 0.4198], ["N", 0.0, 0.0, 0.4198], ["N", 0.1667, 0.3333, 0.4198], ["N", 0.3333, 0.6667, 0.4198], ["N", 0.3333, 0.1667, 0.4198], ["N", 0.5, 0.5, 0.4198], ["N", 0.6667, 0.8333, 0.4198], ["N", 0.5, 0.0, 0.4198], ["N", 0.6667, 0.3333, 0.4198], ["N", 0.8333, 0.6667, 0.4198], ["N", 0.8333, 0.1667, 0.4198], ["Ga", 0.0, 0.5, 0.3779], ["Ga", 0.1667, 0.8333, 0.3779], ["Ga", 0.0, 0.0, 0.3779], ["Ga", 0.1667, 0.3333, 0.3779], ["Ga", 0.3333, 0.6667, 0.3779], ["Ga", 0.3333, 0.1667, 0.3779], ["Ga", 0.5, 0.5, 0.3779], ["Ga", 0.6667, 0.8333, 0.3779], ["Ga", 0.5, 0.0, 0.3779], ["Ga", 0.6667, 0.3333, 0.3779], ["Ga", 0.8333, 0.6667, 0.3779], ["Ga", 0.8333, 0.1667, 0.3779], ["N", 0.1667, 0.6667, 0.3642], ["N", 0.3333, 1.0, 0.3642], ["N", 0.1667, 0.1667, 0.3642], ["N", 0.3333, 0.5, 0.3642], ["N", 0.5, 0.8333, 0.3642], ["N", 0.5, 0.3333, 0.3642], ["N", 0.6667, 0.6667, 0.3642], ["N", 0.8333, 1.0, 0.3642], ["N", 0.6667, 0.1667, 0.3642], ["N", 0.8333, 0.5, 0.3642], ["N", 0.0, 0.8333, 0.3642], ["N", 1.0, 0.3333, 0.3642], ["H", 0.3333, 1.0, 0.3424], ["H", 0.1667, 0.1667, 0.3424], ["H", 0.3333, 0.5, 0.3424], ["H", 0.5, 0.8333, 0.3424], ["H", 0.6667, 0.6667, 0.3424], ["H", 0.6667, 0.1667, 0.3424], ["H", 0.8333, 0.5, 0.3424], ["H", 0.0, 0.8333, 0.3424], ["H", 1.0, 0.3333, 0.3424], ["Ga", 0.005, 0.5057, 0.9994], ["Ga", 0.1661, 0.8382, 0.0001], ["Ga", 0.9997, 0.0056, 0.9992], ["Ga", 0.1681, 0.3398, 0.9985], ["Ga", 0.338, 0.6752, 0.9984], ["Ga", 0.333, 0.1712, 0.9978], ["Ga", 0.5018, 0.5051, 0.9987], ["Ga", 0.6703, 0.8344, 0.9993], ["Ga", 0.5035, 0.0043, 0.9997], ["Ga", 0.6691, 0.3386, 0.0089], ["Ga", 0.8364, 0.6755, 0.0033], ["Ga", 0.837, 0.1734, 0.0003], ["N", 0.1695, 0.6729, 0.0134], ["N", 0.3362, 0.0063, 0.0122], ["N", 0.1692, 0.1735, 0.0128], ["N", 0.3361, 0.505, 0.0124], ["N", 0.5042, 0.8388, 0.0137], ["N", 0.4995, 0.3366, 0.0131], ["N", 0.6651, 0.6661, 0.0148], ["N", 0.8334, 0.0041, 0.0135], ["N", 0.6688, 0.1711, 0.0143], ["N", 0.8381, 0.5053, 0.0142], ["N", 0.0025, 0.8422, 0.0149], ["N", 0.0043, 0.3407, 0.0138], ["Ga", 0.1679, 0.6679, 0.0552], ["Ga", 0.3339, 0.0009, 0.0548], ["Ga", 0.1666, 0.1677, 0.0548], ["Ga", 0.3333, 0.5008, 0.0547], ["Ga", 0.5005, 0.8333, 0.0552], ["Ga", 0.497, 0.3336, 0.0561], ["Ga", 0.6655, 0.6666, 0.056], ["Ga", 0.8334, 0.9998, 0.0552], ["Ga", 0.6669, 0.1645, 0.0566], ["Ga", 0.8367, 0.5026, 0.0568], ["Ga", 0.0014, 0.8358, 0.0561], ["Ga", 0.0013, 0.3345, 0.0554], ["N", 0.0, 0.5, 0.0692], ["N", 0.1667, 0.8333, 0.0692], ["N", 0.0, 0.0, 0.0692], ["N", 0.1667, 0.3333, 0.0692], ["N", 0.3333, 0.6667, 0.0692], ["N", 0.3333, 0.1667, 0.0692], ["N", 0.5, 0.5, 0.0692], ["N", 0.6667, 0.8333, 0.0692], ["N", 0.5, 0.0, 0.0692], ["N", 0.6667, 0.3333, 0.0692], ["N", 0.8333, 0.6667, 0.0692], ["N", 0.8333, 0.1667, 0.0692], ["Ga", 0.0, 0.5, 0.1111], ["Ga", 0.1667, 0.8333, 0.1111], ["Ga", 0.0, 0.0, 0.1111], ["Ga", 0.1667, 0.3333, 0.1111], ["Ga", 0.3333, 0.6667, 0.1111], ["Ga", 0.3333, 0.1667, 0.1111], ["Ga", 0.5, 0.5, 0.1111], ["Ga", 0.6667, 0.8333, 0.1111], ["Ga", 0.5, 0.0, 0.1111], ["Ga", 0.6667, 0.3333, 0.1111], ["Ga", 0.8333, 0.6667, 0.1111], ["Ga", 0.8333, 0.1667, 0.1111], ["N", 0.1667, 0.6667, 0.1248], ["N", 0.3333, 1.0, 0.1248], ["N", 0.1667, 0.1667, 0.1248], ["N", 0.3333, 0.5, 0.1248], ["N", 0.5, 0.8333, 0.1248], ["N", 0.5, 0.3333, 0.1248], ["N", 0.6667, 0.6667, 0.1248], ["N", 0.8333, 1.0, 0.1248], ["N", 0.6667, 0.1667, 0.1248], ["N", 0.8333, 0.5, 0.1248], ["N", 0.0, 0.8333, 0.1248], ["N", 1.0, 0.3333, 0.1248], ["Ga", 0.1667, 0.6667, 0.1667], ["Ga", 0.3333, 1.0, 0.1667], ["Ga", 0.1667, 0.1667, 0.1667], ["Ga", 0.3333, 0.5, 0.1667], ["Ga", 0.5, 0.8333, 0.1667], ["Ga", 0.5, 0.3333, 0.1667], ["Ga", 0.6667, 0.6667, 0.1667], ["Ga", 0.8333, 1.0, 0.1667], ["Ga", 0.6667, 0.1667, 0.1667], ["Ga", 0.8333, 0.5, 0.1667], ["Ga", 0.0, 0.8333, 0.1667], ["Ga", 1.0, 0.3333, 0.1667], ["N", 0.0, 0.5, 0.1803], ["N", 0.1667, 0.8333, 0.1803], ["N", 0.0, 0.0, 0.1803], ["N", 0.1667, 0.3333, 0.1803], ["N", 0.3333, 0.6667, 0.1803], ["N", 0.3333, 0.1667, 0.1803], ["N", 0.5, 0.5, 0.1803], ["N", 0.6667, 0.8333, 0.1803], ["N", 0.5, 0.0, 0.1803], ["N", 0.6667, 0.3333, 0.1803], ["N", 0.8333, 0.6667, 0.1803], ["N", 0.8333, 0.1667, 0.1803], ["Ga", 0.0, 0.5, 0.2222], ["Ga", 0.1667, 0.8333, 0.2222], ["Ga", 0.0, 0.0, 0.2222], ["Ga", 0.1667, 0.3333, 0.2222], ["Ga", 0.3333, 0.6667, 0.2222], ["Ga", 0.3333, 0.1667, 0.2222], ["Ga", 0.5, 0.5, 0.2222], ["Ga", 0.6667, 0.8333, 0.2222], ["Ga", 0.5, 0.0, 0.2222], ["Ga", 0.6667, 0.3333, 0.2222], ["Ga", 0.8333, 0.6667, 0.2222], ["Ga", 0.8333, 0.1667, 0.2222], ["N", 0.1667, 0.6667, 0.2359], ["N", 0.3333, 1.0, 0.2359], ["N", 0.1667, 0.1667, 0.2359], ["N", 0.3333, 0.5, 0.2359], ["N", 0.5, 0.8333, 0.2359], ["N", 0.5, 0.3333, 0.2359], ["N", 0.6667, 0.6667, 0.2359], ["N", 0.8333, 1.0, 0.2359], ["N", 0.6667, 0.1667, 0.2359], ["N", 0.8333, 0.5, 0.2359], ["N", 0.0, 0.8333, 0.2359], ["N", 1.0, 0.3333, 0.2359], ["H", 0.3333, 1.0, 0.2577], ["H", 0.1667, 0.1667, 0.2577], ["H", 0.3333, 0.5, 0.2577], ["H", 0.5, 0.8333, 0.2577], ["H", 0.6667, 0.6667, 0.2577], ["H", 0.6667, 0.1667, 0.2577], ["H", 0.8333, 0.5, 0.2577], ["H", 0.0, 0.8333, 0.2577], ["H", 1.0, 0.3333, 0.2577], ["O", 0.796, 0.5712, 0.9151], ["Zr", 0.7328, 0.9364, 0.8755], ["Zr", 0.1605, 0.0053, 0.9335], ["O", 0.5959, 0.6353, 0.6886], ["Zr", 0.9347, 0.3224, 0.8671], ["O", 0.8383, 0.6744, 0.9643], ["O", 0.1543, 0.6793, 0.9116], ["Zr", 0.1371, 0.6405, 0.8301], ["O", 0.6911, 0.8402, 0.6359], ["O", 0.8369, 0.6668, 0.6409], ["O", 0.0038, 0.8589, 0.7442], ["O", 0.6954, 0.4743, 0.7029], ["Ba", 0.5381, 0.6835, 0.8019], ["N", 0.3448, 0.689, 0.958], ["Zr", 0.1601, 0.3878, 0.7922], ["N", 0.0379, 0.3391, 0.7521], ["O", 0.8246, 0.0456, 0.7986], ["Zr", 0.8207, 0.1787, 0.7699], ["O", 0.7592, 0.6322, 0.7793], ["O", 0.1999, 0.8356, 0.6395], ["O", 0.2543, 0.2278, 0.7274], ["O", 0.0104, 0.0316, 0.9599], ["Zr", 0.3377, 0.258, 0.7661], ["Zr", 0.6757, 0.6469, 0.9374], ["O", 0.9962, 0.5174, 0.8595], ["N", 0.6406, 0.9098, 0.6878], ["Zr", 0.5285, 0.721, 0.6618], ["Zr", 0.6841, 0.2123, 0.6616], ["O", 0.8516, 0.048, 0.7434], ["O", 0.4652, 0.9126, 0.7948], ["N", 0.0366, 0.2999, 0.828], ["Zr", 0.965, 0.1653, 0.9345], ["O", 0.931, 0.578, 0.8078], ["O", 0.0126, 0.9059, 0.8104], ["O", 0.7873, 0.0319, 0.9137], ["O", 0.3267, 0.8387, 0.6894], ["Zr", 0.0505, 0.1744, 0.7342], ["O", 0.5941, 0.3559, 0.8291], ["O", 0.0324, 0.4995, 0.6398], ["O", 0.1906, 0.0021, 0.6884], ["O", 0.3411, 0.6747, 0.642], ["Ba", 0.5982, 0.2265, 0.9225], ["N", 0.6644, 0.8012, 0.9597], ["O", 0.7395, 0.3073, 0.8739], ["O", 0.4655, 0.7742, 0.7436], ["N", 0.3421, 0.9461, 0.7441], ["O", 0.1832, 0.8106, 0.8009], ["Zr", 0.6603, 0.3065, 0.7236], ["Zr", 0.1867, 0.5371, 0.9356], ["O", 0.1626, 0.3108, 0.6417], ["Zr", 0.1535, 0.8545, 0.721], ["O", 0.0201, 0.8403, 0.9106], ["N", 0.4172, 0.0733, 0.8531], ["Zr", 0.415, 0.3064, 0.8553], ["Zr", 0.8212, 0.0045, 0.6633], ["O", 0.0174, 0.5294, 0.9595], ["O", 0.4815, 0.8531, 0.8982], ["O", 0.6851, 0.2108, 0.7995], ["Zr", 0.0096, 0.3354, 0.6686], ["Zr", 0.6762, 0.5278, 0.6623], ["O", 0.3287, 0.5126, 0.9099], ["Zr", 0.1641, 0.6676, 0.665], ["Ba", 0.7222, 0.7662, 0.7325], ["N", 0.4546, 0.334, 0.8968], ["Zr", 0.6223, 0.1811, 0.8427], ["N", 0.5452, 0.3028, 0.7605], ["Zr", 0.5296, 0.852, 0.9412], ["Zr", 0.338, 0.3408, 0.9288], ["O", 0.3194, 0.1493, 0.6396], ["Zr", 0.9883, 0.0855, 0.8223], ["Zr", 0.1547, 0.1415, 0.6637], ["O", 0.2983, 0.6859, 0.8593], ["O", 0.1668, 0.3566, 0.958], ["Zr", 0.5092, 0.9416, 0.7161], ["N", 0.8254, 0.3975, 0.7546], ["N", 0.2419, 0.5969, 0.7983], ["O", 0.2115, 0.1564, 0.8408], ["O", 0.5094, 0.4841, 0.958], ["N", 0.848, 0.3279, 0.6947], ["N", 0.8356, 0.1695, 0.6416], ["Zr", 0.443, 0.6407, 0.8753], ["O", 0.1038, 0.6769, 0.7502], ["O", 0.6392, 0.1048, 0.745], ["Zr", 0.3608, 0.0143, 0.6642], ["O", 0.3272, 0.1027, 0.7924], ["O", 0.1323, 0.8449, 0.9616], ["O", 0.5223, 0.5437, 0.6385], ["O", 0.6366, 0.7212, 0.9002], ["O", 0.5348, 0.0144, 0.9607], ["O", 0.1455, 0.5026, 0.6927], ["Zr", 0.9825, 0.7542, 0.7832], ["Zr", 0.3063, 0.7628, 0.7699], ["N", 0.5265, 0.1311, 0.6931], ["O", 0.8557, 0.2036, 0.9621], ["O", 0.5919, 0.7884, 0.8491], ["O", 0.5169, 0.0323, 0.6381], ["O", 0.9045, 0.962, 0.858], ["N", 0.0039, 0.1522, 0.6885], ["O", 0.3322, 0.1842, 0.9579], ["O", 0.1198, 0.1761, 0.7798], ["O", 0.1527, 0.1727, 0.9152], ["O", 0.9962, 0.0057, 0.64], ["Ba", 0.8638, 0.6801, 0.865], ["O", 0.0419, 0.6741, 0.6967], ["Zr", 0.2332, 0.9906, 0.8292], ["Zr", 0.9931, 0.4808, 0.7267], ["Zr", 0.294, 0.8487, 0.8872], ["O", 0.4288, 0.4949, 0.8481], ["O", 0.014, 0.3343, 0.9061], ["O", 0.1475, 0.8141, 0.8555], ["Zr", 0.485, 0.0809, 0.7755], ["Zr", 0.7206, 0.4294, 0.7883], ["N", 0.6597, 0.3546, 0.6406], ["Zr", 0.9826, 0.6733, 0.9357], ["O", 0.3622, 0.4269, 0.7848], ["O", 0.323, 0.0018, 0.9128], ["O", 0.7585, 0.1077, 0.8544]]}, "structure_after_r2scan": {"lattice_angstrom": [[9.567, 5.524, 0.0], [-9.567, 5.524, 0.0], [0.0, 0.0, 46.752]], "sites_fractional": [["Ga", 0.9993, 0.496, 0.6], ["Ga", 0.1681, 0.8316, 0.5999], ["Ga", 0.9979, 0.9966, 0.5995], ["Ga", 0.166, 0.3295, 0.6018], ["Ga", 0.3306, 0.664, 0.6012], ["Ga", 0.3336, 0.1653, 0.5999], ["Ga", 0.5, 0.5012, 0.5996], ["Ga", 0.6687, 0.8306, 0.5964], ["Ga", 0.5023, 0.0017, 0.5986], ["Ga", 0.6653, 0.3357, 0.6009], ["Ga", 0.8342, 0.6653, 0.6016], ["Ga", 0.8319, 0.1654, 0.6008], ["N", 0.1662, 0.664, 0.5866], ["N", 0.3333, 0.9989, 0.586], ["N", 0.1656, 0.1641, 0.5868], ["N", 0.33, 0.4977, 0.5873], ["N", 0.4982, 0.8308, 0.5866], ["N", 0.4969, 0.3329, 0.5863], ["N", 0.6691, 0.6642, 0.5852], ["N", 0.8346, 0.001, 0.5857], ["N", 0.6685, 0.1692, 0.586], ["N", 0.8355, 0.5, 0.5867], ["N", 0.0009, 0.8317, 0.5871], ["N", 0.0006, 0.33, 0.5869], ["Ga", 0.1667, 0.6661, 0.5448], ["Ga", 0.3331, 0.0001, 0.5445], ["Ga", 0.1667, 0.1669, 0.5449], ["Ga", 0.3325, 0.4994, 0.5452], ["Ga", 0.4988, 0.8327, 0.5445], ["Ga", 0.4997, 0.3332, 0.5447], ["Ga", 0.6674, 0.6655, 0.5441], ["Ga", 0.8342, 0.0013, 0.5442], ["Ga", 0.6675, 0.1678, 0.5447], ["Ga", 0.8337, 0.5002, 0.5451], ["Ga", 0.9997, 0.8326, 0.545], ["Ga", 0.0003, 0.3328, 0.5451], ["N", 0.0, 0.5, 0.5309], ["N", 0.1667, 0.8333, 0.5309], ["N", 0.0, 0.0, 0.5309], ["N", 0.1667, 0.3333, 0.5309], ["N", 0.3333, 0.6667, 0.5309], ["N", 0.3333, 0.1667, 0.5309], ["N", 0.5, 0.5, 0.5309], ["N", 0.6667, 0.8333, 0.5309], ["N", 0.5, 0.0, 0.5309], ["N", 0.6667, 0.3333, 0.5309], ["N", 0.8333, 0.6667, 0.5309], ["N", 0.8333, 0.1667, 0.5309], ["Ga", 0.0, 0.5, 0.489], ["Ga", 0.1667, 0.8333, 0.489], ["Ga", 0.0, 0.0, 0.489], ["Ga", 0.1667, 0.3333, 0.489], ["Ga", 0.3333, 0.6667, 0.489], ["Ga", 0.3333, 0.1667, 0.489], ["Ga", 0.5, 0.5, 0.489], ["Ga", 0.6667, 0.8333, 0.489], ["Ga", 0.5, 0.0, 0.489], ["Ga", 0.6667, 0.3333, 0.489], ["Ga", 0.8333, 0.6667, 0.489], ["Ga", 0.8333, 0.1667, 0.489], ["N", 0.1667, 0.6667, 0.4753], ["N", 0.3333, 1.0, 0.4753], ["N", 0.1667, 0.1667, 0.4753], ["N", 0.3333, 0.5, 0.4753], ["N", 0.5, 0.8333, 0.4753], ["N", 0.5, 0.3333, 0.4753], ["N", 0.6667, 0.6667, 0.4753], ["N", 0.8333, 1.0, 0.4753], ["N", 0.6667, 0.1667, 0.4753], ["N", 0.8333, 0.5, 0.4753], ["N", 0.0, 0.8333, 0.4753], ["N", 1.0, 0.3333, 0.4753], ["Ga", 0.1667, 0.6667, 0.4335], ["Ga", 0.3333, 1.0, 0.4335], ["Ga", 0.1667, 0.1667, 0.4335], ["Ga", 0.3333, 0.5, 0.4335], ["Ga", 0.5, 0.8333, 0.4335], ["Ga", 0.5, 0.3333, 0.4335], ["Ga", 0.6667, 0.6667, 0.4335], ["Ga", 0.8333, 1.0, 0.4335], ["Ga", 0.6667, 0.1667, 0.4335], ["Ga", 0.8333, 0.5, 0.4335], ["Ga", 0.0, 0.8333, 0.4335], ["Ga", 1.0, 0.3333, 0.4335], ["N", 0.0, 0.5, 0.4198], ["N", 0.1667, 0.8333, 0.4198], ["N", 0.0, 0.0, 0.4198], ["N", 0.1667, 0.3333, 0.4198], ["N", 0.3333, 0.6667, 0.4198], ["N", 0.3333, 0.1667, 0.4198], ["N", 0.5, 0.5, 0.4198], ["N", 0.6667, 0.8333, 0.4198], ["N", 0.5, 0.0, 0.4198], ["N", 0.6667, 0.3333, 0.4198], ["N", 0.8333, 0.6667, 0.4198], ["N", 0.8333, 0.1667, 0.4198], ["Ga", 0.0, 0.5, 0.3779], ["Ga", 0.1667, 0.8333, 0.3779], ["Ga", 0.0, 0.0, 0.3779], ["Ga", 0.1667, 0.3333, 0.3779], ["Ga", 0.3333, 0.6667, 0.3779], ["Ga", 0.3333, 0.1667, 0.3779], ["Ga", 0.5, 0.5, 0.3779], ["Ga", 0.6667, 0.8333, 0.3779], ["Ga", 0.5, 0.0, 0.3779], ["Ga", 0.6667, 0.3333, 0.3779], ["Ga", 0.8333, 0.6667, 0.3779], ["Ga", 0.8333, 0.1667, 0.3779], ["N", 0.1667, 0.6667, 0.3642], ["N", 0.3333, 1.0, 0.3642], ["N", 0.1667, 0.1667, 0.3642], ["N", 0.3333, 0.5, 0.3642], ["N", 0.5, 0.8333, 0.3642], ["N", 0.5, 0.3333, 0.3642], ["N", 0.6667, 0.6667, 0.3642], ["N", 0.8333, 1.0, 0.3642], ["N", 0.6667, 0.1667, 0.3642], ["N", 0.8333, 0.5, 0.3642], ["N", 0.0, 0.8333, 0.3642], ["N", 1.0, 0.3333, 0.3642], ["H", 0.3333, 1.0, 0.3424], ["H", 0.1667, 0.1667, 0.3424], ["H", 0.3333, 0.5, 0.3424], ["H", 0.5, 0.8333, 0.3424], ["H", 0.6667, 0.6667, 0.3424], ["H", 0.6667, 0.1667, 0.3424], ["H", 0.8333, 0.5, 0.3424], ["H", 0.0, 0.8333, 0.3424], ["H", 1.0, 0.3333, 0.3424], ["Ga", 0.0025, 0.5023, 0.9996], ["Ga", 0.1631, 0.8337, 0.9997], ["Ga", 0.9973, 0.0022, 0.9994], ["Ga", 0.1654, 0.336, 0.9983], ["Ga", 0.3366, 0.6718, 0.9976], ["Ga", 0.3304, 0.1671, 0.9976], ["Ga", 0.4991, 0.501, 0.9987], ["Ga", 0.6682, 0.8309, 0.9995], ["Ga", 0.5016, 0.9988, 0.9989], ["Ga", 0.6678, 0.3357, 0.0084], ["Ga", 0.8342, 0.6717, 0.0031], ["Ga", 0.8352, 0.1696, 0.0004], ["N", 0.168, 0.6698, 0.0133], ["N", 0.3344, 0.0022, 0.0119], ["N", 0.1674, 0.1703, 0.0128], ["N", 0.3339, 0.5016, 0.0124], ["N", 0.5018, 0.8348, 0.0139], ["N", 0.4976, 0.3326, 0.0131], ["N", 0.6631, 0.6619, 0.015], ["N", 0.8319, 0.0012, 0.0139], ["N", 0.6663, 0.1673, 0.0141], ["N", 0.8365, 0.502, 0.0145], ["N", 0.0003, 0.8388, 0.0148], ["N", 0.0022, 0.3376, 0.0139], ["Ga", 0.1679, 0.6676, 0.0549], ["Ga", 0.3335, 0.0003, 0.0544], ["Ga", 0.1664, 0.1674, 0.0547], ["Ga", 0.333, 0.5005, 0.0545], ["Ga", 0.4999, 0.8327, 0.055], ["Ga", 0.4969, 0.3333, 0.0559], ["Ga", 0.6653, 0.6662, 0.0559], ["Ga", 0.8331, 0.9994, 0.0552], ["Ga", 0.6665, 0.164, 0.0563], ["Ga", 0.8363, 0.5021, 0.0567], ["Ga", 0.001, 0.8353, 0.0559], ["Ga", 0.0012, 0.3342, 0.0553], ["N", 0.0, 0.5, 0.0692], ["N", 0.1667, 0.8333, 0.0692], ["N", 0.0, 0.0, 0.0692], ["N", 0.1667, 0.3333, 0.0692], ["N", 0.3333, 0.6667, 0.0692], ["N", 0.3333, 0.1667, 0.0692], ["N", 0.5, 0.5, 0.0692], ["N", 0.6667, 0.8333, 0.0692], ["N", 0.5, 0.0, 0.0692], ["N", 0.6667, 0.3333, 0.0692], ["N", 0.8333, 0.6667, 0.0692], ["N", 0.8333, 0.1667, 0.0692], ["Ga", 0.0, 0.5, 0.1111], ["Ga", 0.1667, 0.8333, 0.1111], ["Ga", 0.0, 0.0, 0.1111], ["Ga", 0.1667, 0.3333, 0.1111], ["Ga", 0.3333, 0.6667, 0.1111], ["Ga", 0.3333, 0.1667, 0.1111], ["Ga", 0.5, 0.5, 0.1111], ["Ga", 0.6667, 0.8333, 0.1111], ["Ga", 0.5, 0.0, 0.1111], ["Ga", 0.6667, 0.3333, 0.1111], ["Ga", 0.8333, 0.6667, 0.1111], ["Ga", 0.8333, 0.1667, 0.1111], ["N", 0.1667, 0.6667, 0.1248], ["N", 0.3333, 1.0, 0.1248], ["N", 0.1667, 0.1667, 0.1248], ["N", 0.3333, 0.5, 0.1248], ["N", 0.5, 0.8333, 0.1248], ["N", 0.5, 0.3333, 0.1248], ["N", 0.6667, 0.6667, 0.1248], ["N", 0.8333, 1.0, 0.1248], ["N", 0.6667, 0.1667, 0.1248], ["N", 0.8333, 0.5, 0.1248], ["N", 0.0, 0.8333, 0.1248], ["N", 1.0, 0.3333, 0.1248], ["Ga", 0.1667, 0.6667, 0.1667], ["Ga", 0.3333, 1.0, 0.1667], ["Ga", 0.1667, 0.1667, 0.1667], ["Ga", 0.3333, 0.5, 0.1667], ["Ga", 0.5, 0.8333, 0.1667], ["Ga", 0.5, 0.3333, 0.1667], ["Ga", 0.6667, 0.6667, 0.1667], ["Ga", 0.8333, 1.0, 0.1667], ["Ga", 0.6667, 0.1667, 0.1667], ["Ga", 0.8333, 0.5, 0.1667], ["Ga", 0.0, 0.8333, 0.1667], ["Ga", 1.0, 0.3333, 0.1667], ["N", 0.0, 0.5, 0.1803], ["N", 0.1667, 0.8333, 0.1803], ["N", 0.0, 0.0, 0.1803], ["N", 0.1667, 0.3333, 0.1803], ["N", 0.3333, 0.6667, 0.1803], ["N", 0.3333, 0.1667, 0.1803], ["N", 0.5, 0.5, 0.1803], ["N", 0.6667, 0.8333, 0.1803], ["N", 0.5, 0.0, 0.1803], ["N", 0.6667, 0.3333, 0.1803], ["N", 0.8333, 0.6667, 0.1803], ["N", 0.8333, 0.1667, 0.1803], ["Ga", 0.0, 0.5, 0.2222], ["Ga", 0.1667, 0.8333, 0.2222], ["Ga", 0.0, 0.0, 0.2222], ["Ga", 0.1667, 0.3333, 0.2222], ["Ga", 0.3333, 0.6667, 0.2222], ["Ga", 0.3333, 0.1667, 0.2222], ["Ga", 0.5, 0.5, 0.2222], ["Ga", 0.6667, 0.8333, 0.2222], ["Ga", 0.5, 0.0, 0.2222], ["Ga", 0.6667, 0.3333, 0.2222], ["Ga", 0.8333, 0.6667, 0.2222], ["Ga", 0.8333, 0.1667, 0.2222], ["N", 0.1667, 0.6667, 0.2359], ["N", 0.3333, 1.0, 0.2359], ["N", 0.1667, 0.1667, 0.2359], ["N", 0.3333, 0.5, 0.2359], ["N", 0.5, 0.8333, 0.2359], ["N", 0.5, 0.3333, 0.2359], ["N", 0.6667, 0.6667, 0.2359], ["N", 0.8333, 1.0, 0.2359], ["N", 0.6667, 0.1667, 0.2359], ["N", 0.8333, 0.5, 0.2359], ["N", 0.0, 0.8333, 0.2359], ["N", 1.0, 0.3333, 0.2359], ["H", 0.3333, 1.0, 0.2577], ["H", 0.1667, 0.1667, 0.2577], ["H", 0.3333, 0.5, 0.2577], ["H", 0.5, 0.8333, 0.2577], ["H", 0.6667, 0.6667, 0.2577], ["H", 0.6667, 0.1667, 0.2577], ["H", 0.8333, 0.5, 0.2577], ["H", 0.0, 0.8333, 0.2577], ["H", 1.0, 0.3333, 0.2577], ["O", 0.7867, 0.5676, 0.9143], ["Zr", 0.7081, 0.9226, 0.8752], ["Zr", 0.1529, 0.9966, 0.9336], ["O", 0.594, 0.6299, 0.6881], ["Zr", 0.9126, 0.3048, 0.867], ["O", 0.8297, 0.658, 0.9646], ["O", 0.1452, 0.6705, 0.9114], ["Zr", 0.1178, 0.624, 0.8304], ["O", 0.6801, 0.8316, 0.6358], ["O", 0.829, 0.6586, 0.6407], ["O", 0.989, 0.8486, 0.7442], ["O", 0.6732, 0.4506, 0.7021], ["Ba", 0.5156, 0.6685, 0.8019], ["N", 0.3433, 0.6828, 0.9574], ["Zr", 0.1401, 0.37, 0.7924], ["N", 0.0141, 0.3178, 0.7529], ["O", 0.8023, 0.023, 0.7988], ["Zr", 0.8015, 0.1595, 0.7708], ["O", 0.7414, 0.6165, 0.7791], ["O", 0.1894, 0.8232, 0.6392], ["O", 0.2347, 0.2079, 0.7279], ["O", 0.0032, 0.0236, 0.9603], ["Zr", 0.3184, 0.2392, 0.7664], ["Zr", 0.6669, 0.6356, 0.938], ["O", 0.9797, 0.5002, 0.8599], ["N", 0.6262, 0.899, 0.6874], ["Zr", 0.5189, 0.7103, 0.6617], ["Zr", 0.673, 0.202, 0.6621], ["O", 0.8318, 0.0303, 0.7435], ["O", 0.4445, 0.8896, 0.7944], ["N", 0.0126, 0.2789, 0.8275], ["Zr", 0.9496, 0.1494, 0.9339], ["O", 0.9111, 0.5626, 0.8084], ["O", 0.9914, 0.8849, 0.8112], ["O", 0.7674, 0.0117, 0.9146], ["O", 0.3128, 0.826, 0.6893], ["Zr", 0.0314, 0.156, 0.7348], ["O", 0.5682, 0.3385, 0.83], ["O", 0.0231, 0.4891, 0.6396], ["O", 0.1781, 0.9887, 0.6878], ["O", 0.3317, 0.6642, 0.6418], ["Ba", 0.5788, 0.2103, 0.9229], ["N", 0.6611, 0.7931, 0.9606], ["O", 0.7185, 0.2891, 0.875], ["O", 0.4451, 0.7563, 0.7429], ["N", 0.3243, 0.93, 0.7443], ["O", 0.1641, 0.7931, 0.8006], ["Zr", 0.6382, 0.2879, 0.7242], ["Zr", 0.1787, 0.5333, 0.936], ["O", 0.1525, 0.3, 0.6417], ["Zr", 0.1365, 0.8414, 0.7207], ["O", 0.0091, 0.8349, 0.911], ["N", 0.3938, 0.0378, 0.8539], ["Zr", 0.3901, 0.2969, 0.8546], ["Zr", 0.8099, 0.9935, 0.6637], ["O", 0.0108, 0.5235, 0.9599], ["O", 0.4767, 0.8495, 0.8957], ["O", 0.6653, 0.1948, 0.8002], ["Zr", 0.0006, 0.3252, 0.6686], ["Zr", 0.6678, 0.5182, 0.6621], ["O", 0.3064, 0.4964, 0.9093], ["Zr", 0.1523, 0.6561, 0.6654], ["Ba", 0.7051, 0.753, 0.7333], ["N", 0.4376, 0.3252, 0.8961], ["Zr", 0.5981, 0.1671, 0.8433], ["N", 0.5264, 0.2854, 0.761], ["Zr", 0.532, 0.8421, 0.9394], ["Zr", 0.3246, 0.3324, 0.9287], ["O", 0.3088, 0.1391, 0.6397], ["Zr", 0.9683, 0.0661, 0.8222], ["Zr", 0.1431, 0.1294, 0.6642], ["O", 0.2875, 0.6768, 0.8582], ["O", 0.1601, 0.3511, 0.9582], ["Zr", 0.4935, 0.9265, 0.7161], ["N", 0.8064, 0.3843, 0.7546], ["N", 0.2198, 0.5783, 0.7981], ["O", 0.1918, 0.1364, 0.8412], ["O", 0.5006, 0.4744, 0.9583], ["N", 0.8369, 0.316, 0.6948], ["N", 0.8245, 0.1602, 0.6421], ["Zr", 0.4224, 0.623, 0.8754], ["O", 0.0831, 0.6633, 0.75], ["O", 0.6207, 0.0881, 0.7453], ["Zr", 0.3483, 0.0013, 0.6637], ["O", 0.3121, 0.0865, 0.7934], ["O", 0.1252, 0.8365, 0.9615], ["O", 0.5137, 0.5335, 0.6384], ["O", 0.6035, 0.7097, 0.9048], ["O", 0.5324, 0.0015, 0.9601], ["O", 0.1328, 0.4908, 0.693], ["Zr", 0.9643, 0.7363, 0.7828], ["Zr", 0.2853, 0.7429, 0.7692], ["N", 0.5125, 0.1157, 0.693], ["O", 0.8495, 0.194, 0.9623], ["O", 0.5925, 0.7511, 0.8507], ["O", 0.5066, 0.0238, 0.6378], ["O", 0.8861, 0.9542, 0.859], ["N", 0.9916, 0.1405, 0.6886], ["O", 0.3261, 0.1771, 0.9579], ["O", 0.1005, 0.1572, 0.7804], ["O", 0.1415, 0.1626, 0.9158], ["O", 0.985, 0.9947, 0.64], ["Ba", 0.8476, 0.6723, 0.8636], ["O", 0.0271, 0.6614, 0.6961], ["Zr", 0.2105, 0.9696, 0.829], ["Zr", 0.9733, 0.4629, 0.7267], ["Zr", 0.2916, 0.8489, 0.885], ["O", 0.3892, 0.4738, 0.8469], ["O", 0.9922, 0.3126, 0.9056], ["O", 0.1274, 0.7962, 0.8558], ["Zr", 0.4658, 0.0605, 0.776], ["Zr", 0.702, 0.4143, 0.7884], ["N", 0.6515, 0.3449, 0.6405], ["Zr", 0.9754, 0.6664, 0.9347], ["O", 0.3429, 0.4094, 0.7846], ["O", 0.3138, 0.9889, 0.9137], ["O", 0.7285, 0.0875, 0.8538]]}, "definitions": "The barrier for holes is the channel's valence edge less the insulator's, and that for electrons is the insulator's conduction edge less the channel's. By our own rule, the glass's valence edge passes over one filled level for every 20 anions, which in oxides usually puts it 0.2 to 0.7 eV under the highest, and with nitrogen can put it further. Its conduction edge passes over up to as many empty levels that are spread over fewer than ten atoms.", "run_times": ["r²SCAN and HSE06 on the channel's crystal (4 atoms): 11 s on 16 vCPUs (Intel Xeon).", "melt, quench and vibrations of the glass with PET-MAD, 6 runs (101 atoms): 837 to 1,061 s each on 4 vCPUs (Intel Xeon).", "r²SCAN relaxation of the glass in the DFT code, 6 runs (101 atoms): 214 to 710 s each on 16 vCPUs (Intel Xeon).", "levels of the glass in the DFT code, once with HSE06 and twice with dielectric-dependent PBE0, 6 runs (101 atoms): 365 to 1,141 s each on 16 vCPUs (Intel Xeon).", "melt and quench of the insulator on the channel with PET-MAD, 10 runs (285 atoms): 1,297 to 2,014 s each on 16 vCPUs (AMD EPYC).", "r²SCAN relaxation of the stack in the DFT code, 10 runs (375 atoms): 410 to 1,495 s each on 16 vCPUs (Intel Xeon)."]}